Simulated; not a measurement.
{"material": "amorphous As₅₀Ga₁₇Te₃₃", "nominal_atomic_percent": {"As": 50.0, "Ga": 17.0, "Te": 33.0}, "how_its_cells_were_made": "A learned potential (a NEP) cooled 6 melts of about 100 atoms (starting temperature 1200 K) at 0.7 K/ps, under 0.3 GPa, and another, PET-MAD, annealed them. VASP, in r²SCAN+rVV10 without spin, then relaxed each glass's atoms and volume at 0 K. The melts were cooled under a load, which was chosen to bring six trial glasses near their measured densities. So fast a quench leaves more disorder than a real glass has, and the composition may really crystallise or unmix.", "cell": "Number 4 of 6. One cell's values scatter about the glass's.", "atoms_in_the_cell": {"As": 51, "Ga": 17, "Te": 34}, "structure": {"method": "A learned potential's quench, last relaxed in r²SCAN+rVV10 by our DFT code.", "cubic_cell_side_angstrom": 14.381, "positions_angstrom": {"As": [[5.58, 4.78, 0.98], [1.34, 10.24, 9.02], [10.85, 2.15, 12.52], [4.81, 11.88, 10.02], [3.45, 10.7, 13.05], [9.56, 11.2, 4.44], [7.48, 12.46, 3.79], [4.27, 6.71, 11.75], [1.64, 4.44, 4.1], [3.16, 12.77, 1.74], [13.75, 11.42, 2.24], [9.87, 12.94, 6.21], [5.47, 11.96, 12.39], [10.34, 2.91, 10.22], [8.32, 7.47, 4.43], [11.35, 4.49, 13.17], [0.71, 12.01, 10.71], [12.86, 11.75, 7.61], [12.78, 5.44, 9.27], [11.69, 2.84, 7.05], [6.55, 6.26, 10.81], [6.95, 9.95, 12.8], [11.93, 3.91, 3.98], [13.38, 10.64, 11.97], [2.55, 2.41, 3.03], [11.97, 3.43, 0.9], [9.02, 7.58, 13.22], [0.91, 7.6, 10.78], [0.62, 8.97, 12.86], [10.76, 7.98, 4.33], [7.52, 1.54, 7.74], [2.42, 9.35, 2.0], [13.11, 4.56, 6.01], [14.2, 5.43, 11.25], [8.79, 0.15, 4.56], [8.68, 2.88, 5.98], [5.44, 4.58, 9.31], [7.22, 2.93, 9.8], [12.65, 2.95, 9.31], [10.54, 6.12, 10.12], [10.29, 9.77, 10.18], [10.07, 7.98, 8.48], [1.68, 11.41, 3.18], [4.28, 10.65, 0.99], [12.24, 12.99, 5.56], [10.98, 7.96, 11.74], [6.67, 3.78, 4.79], [13.66, 9.02, 9.61], [13.16, 5.13, 2.22], [6.29, 1.14, 11.26], [0.75, 11.13, 6.82]], "Ga": [[3.6, 3.31, 0.84], [14.29, 9.02, 2.05], [1.63, 4.66, 9.7], [6.08, 10.03, 4.58], [2.34, 4.18, 6.46], [7.87, 9.84, 10.54], [12.53, 1.55, 3.55], [2.08, 12.6, 13.9], [8.14, 13.86, 10.82], [10.78, 8.48, 0.21], [11.02, 6.16, 2.73], [14.13, 2.65, 0.06], [11.17, 6.08, 5.92], [2.82, 8.07, 4.03], [8.53, 11.43, 13.98], [9.11, 5.2, 13.96], [4.25, 1.19, 4.46]], "Te": [[8.68, 5.27, 2.24], [7.03, 8.8, 2.51], [4.57, 6.99, 14.31], [4.03, 9.39, 5.94], [3.72, 4.13, 11.36], [7.02, 3.76, 13.37], [0.19, 7.88, 4.4], [4.22, 13.18, 5.45], [13.36, 0.96, 6.06], [13.47, 13.59, 9.39], [2.05, 13.4, 7.19], [6.37, 1.84, 2.99], [9.9, 13.06, 12.46], [0.46, 0.99, 2.16], [4.39, 0.13, 9.79], [1.59, 4.46, 14.08], [4.5, 1.01, 14.16], [7.11, 12.99, 1.27], [1.46, 2.47, 8.29], [4.75, 2.88, 6.45], [3.91, 5.71, 3.72], [7.22, 12.05, 9.06], [10.58, 10.78, 1.14], [13.82, 12.34, 14.15], [9.78, 0.62, 8.97], [8.95, 5.26, 7.13], [8.21, 9.69, 6.17], [10.51, 0.16, 2.55], [2.41, 6.38, 7.86], [2.36, 0.51, 12.57], [12.4, 8.32, 7.28], [13.33, 7.55, 0.06], [13.42, 1.41, 12.28], [6.35, 8.23, 9.1]]}}, "density": {"method": "The volume that VASP's r²SCAN+rVV10 gave after the learned potential's quench.", "known_error": "It was about 4% under the measured density in 32 chalcogenide glasses and films.", "g_per_cm3": 5.22}, "thermal_conductivity": {"method": "Calculated by the harmonic theory of Allen and Feldman, in r²SCAN+rVV10 without spin, by our plane-wave PAW DFT code. That relaxed the cell's atoms again at its volume, to 0.003 eV/Å, and found its force constants by perturbation theory, at 420 eV and Γ. They were interpolated to 4×4×4 wavevectors. The long-ranged forces of the Born charges are left out in this cell, where the filled and empty levels at that k-point, which may be a defect's, lie within 0.5 eV, and the levels there are smeared by 0.05 eV. A mode's diffusivity sums its couplings to the others by the heat flux, and we gave that sum's delta function a Gaussian's standard deviation of 0.38 meV, which is four spacings of the lower half of the modes. The modes have Bose–Einstein statistics, and the structure is frozen at every temperature. Anharmonicity, the long free paths of sound waves, any electrons' heat and a film's interfaces are left out.", "known_error": "It usually reads low, and it failed its check on changes. For about 35 chalcogenide glasses and films at room temperature, it gave a median of about 0.75 of the measured value, and 0.6 to 1.15 for eight in ten. Most bulk selenides read about 0.7, as did Ge₂Sb₂Te₅, the best-measured film, while one laboratory's films and two Te-rich glasses mostly read high. It followed the changes among bulk Ge–Ga–Se glasses, but among like tellurides it did worse than assuming none. Other temperatures are unchecked, and many such glasses soften or crystallise below 600 K.", "at_300_k_w_per_m_k": 0.15, "along_x_y_and_z_at_300_k_w_per_m_k": [0.139, 0.154, 0.156], "by_temperature_w_per_m_k": {"100 K": 0.138, "150 K": 0.145, "200 K": 0.148, "250 K": 0.149, "300 K": 0.15, "400 K": 0.151, "500 K": 0.151, "600 K": 0.151}}, "run_times": ["r²SCAN+rVV10 relaxation, perturbation theory and Allen–Feldman sums in our DFT code (102 atoms): 3,869 s on 16 vCPUs (AMD EPYC)."]}